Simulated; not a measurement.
{"material": "amorphous SiO₂/largely crystalline HfO₂ with an oxide layer of 50% Lu and 50% Pa", "family": "dipole layers between amorphous silica and largely crystalline hafnia", "design": {"dopant": "Lu", "codopant": "Pa", "share": 50}, "added_cations_1e14_per_cm2": {"Lu": 3.63, "Pa": 3.63}, "method": "Learned potentials made this structure. NEP89 quenched the two films, and PET-MAD relaxed them, and then, with every mass set to 25 u, melted the middle of the stack at 5000 K, held it at 3200 K for 4.5 ps, cooled it to 1400 K in 9 ps and then to 100 K, and relaxed it. r²SCAN at 500 eV (PAW, Γ point, dipole correction) then relaxed it for up to 12 steps, towards 0.12 eV/Å. Atoms tagged 0 stayed where the potentials put them, and those tagged 2 moved as one body. The undoped stacks' and crystalline oxides' values were calculated beforehand in the DFT code, with the same PAW files. A threshold shift is the vacuum step of a blank, which is the same stack with a layer of HfO₂, less this stack's.", "check_against_measurements": "This method missed its check: for six elements, differences between mean shifts were 0.32 V off, where 0.25 was allowed and predicting no change gives 0.44. That supports a large change's direction, and not its size. The other quantities are unchecked. No measured shift was compared for Lu. No measured shift was compared for Pa.", "limits": "There is no silicon channel, gate metal or fixed charge, and the layer was put at the interface by hand. The potentials have no explicit long-range electrostatics. PET-MAD's energies favour large dipoles more than r²SCAN's do, so it probably exaggerates differences between layers. The slab's free faces can set its gap. The melt's height is fixed by an assumed volume for each oxide, which the added thickness mostly repeats.", "note": "This is one small glass. Its step scatters from glass to glass by 0.6 to 1.2 V, depending on the layer, so only the mean of many is a prediction. A state's shares are as the DFT code divides it among the atoms, and another division would give other shares.", "zero_of_the_shifts": "The blank only adds HfO₂ to HfO₂, which should shift nothing, yet its vacuum step lies 0.26 ± 0.05 V from that of the stack with no layer, for an unknown cause. So the zero of these shifts is unsure by about that much, and those from the blank were mostly more negative than the measured ones.", "threshold_shift_of_all_cells_V": {"mean": 0.011, "standard_error": 0.061, "cells": 128, "mean_from_the_stack_with_no_layer": 0.276}, "r2SCAN": {"vacuum_step_hafnia_less_silica_eV": -1.252, "slab_gap_eV": 3.047, "highest_filled_state_shares": {"O": 0.93, "Si": 0.02, "Hf": 0.02, "Pa": 0.02, "Lu": 0.02}, "lowest_empty_state_shares": {"O": 0.11, "Si": 0.0, "Hf": 0.02, "Pa": 0.87, "Lu": 0.0}, "threshold_shift_V": -0.143, "largest_force_left_eV_per_angstrom": 0.059, "dopants": {"Lu": {"effective_coordination_number": 5.38, "oxygen_bond_angstrom": 2.23, "share_of_its_oxygens_on_Si": 0.65, "share_of_its_oxygens_on_Hf": 0.41}, "Pa": {"effective_coordination_number": 5.39, "oxygen_bond_angstrom": 2.178, "share_of_its_oxygens_on_Si": 0.29, "share_of_its_oxygens_on_Hf": 0.62}}, "Si_O_Si_bridges": 40, "oxygens_on_one_Si": 16, "O_O_bonds": 0}, "structure_from_the_learned_potentials": {"cell_angstrom": [10.5, 10.5, 29.0], "elements": "O O Si O Si O O O O O Si Si O O O O O O O Si O O Si O O O O O Si O O O O Si O Si O Si O O Si O O O Si O O O Si O Si Si Si Si Si O O O O O O O O O Si Si Si Si O Si O Si O O O Hf O O O O O O O Hf Hf O O O O O Hf Hf O O O O O O Hf Hf O O Hf O Hf O O Hf Hf O Hf Hf O O Hf O Hf O O Hf O O O O O O Hf O Hf O O Hf O O O Hf O Hf Hf O O Hf Hf O O O O O O Pa O O Lu O O Lu O O O O O Lu Pa O Pa O Lu Pa", "tags": "111011001000011111000100110010101011101010011011010000000011000001111111212212121112222111212211112111111221122112221222212122221122111211222112111111111111111111111111", "positions_angstrom": [[7.902, 4.381, 12.38], [10.212, 4.74, 9.325], [10.414, 7.429, 15.268], [2.556, 7.418, 8.504], [1.329, 0.752, 9.084], [2.75, 9.194, 14.184], [2.048, 0.667, 7.676], [3.734, 3.728, 5.743], [0.781, 7.869, 16.582], [0.396, 8.59, 7.459], [4.088, 7.032, 8.153], [5.14, 9.681, 6.624], [4.251, 5.845, 7.066], [0.182, 8.398, 14.035], [1.393, 9.679, 9.623], [7.063, 0.393, 17.027], [0.268, 7.303, 9.783], [1.469, 3.45, 11.814], [7.866, 5.01, 7.354], [4.957, 4.532, 6.427], [5.914, 10.472, 7.826], [8.166, 0.036, 9.144], [1.022, 4.642, 8.317], [4.654, 8.32, 7.363], [8.863, 2.203, 10.632], [6.498, 8.828, 10.035], [7.579, 8.41, 7.655], [7.849, 2.363, 8.093], [7.293, 5.124, 11.01], [9.134, 9.117, 5.582], [5.426, 5.692, 17.964], [1.551, 3.405, 7.405], [7.031, 4.189, 9.742], [1.189, 8.236, 8.807], [5.979, 8.014, 12.756], [10.008, 5.997, 10.408], [3.215, 6.211, 11.85], [7.139, 3.821, 8.173], [3.967, 3.868, 10.871], [9.204, 5.132, 5.211], [2.435, 3.359, 10.527], [6.347, 9.361, 5.549], [3.873, 10.435, 5.951], [2.185, 4.603, 9.441], [6.18, 9.252, 11.587], [7.524, 7.031, 5.468], [5.835, 5.576, 11.566], [2.177, 1.847, 9.957], [2.306, 0.413, 6.093], [7.473, 10.038, 12.168], [7.704, 5.474, 5.805], [7.001, 9.549, 8.649], [0.225, 5.644, 5.598], [2.143, 3.384, 5.863], [7.676, 8.526, 6.029], [5.615, 3.677, 7.644], [6.231, 4.824, 5.399], [2.024, 1.841, 5.36], [4.615, 6.391, 9.55], [10.346, 1.294, 8.756], [0.423, 7.21, 5.142], [0.58, 5.734, 7.192], [1.295, 9.807, 5.427], [1.266, 4.502, 5.034], [0.193, 8.676, 5.867], [4.336, 5.474, 10.902], [7.164, 4.507, 13.877], [8.789, 1.529, 9.193], [8.381, 6.237, 10.556], [8.444, 0.242, 13.249], [8.01, 1.796, 13.47], [5.906, 7.299, 14.245], [9.178, 6.929, 22.131], [3.9, 5.784, 20.345], [7.428, 9.682, 23.905], [5.681, 8.393, 23.525], [1.757, 2.571, 19.239], [2.182, 4.409, 21.942], [4.209, 8.493, 19.871], [3.932, 1.999, 23.964], [8.059, 3.626, 19.157], [4.656, 9.722, 11.618], [2.235, 5.656, 18.052], [9.184, 3.15, 23.53], [0.43, 0.565, 22.431], [5.686, 4.401, 21.945], [0.434, 1.999, 23.958], [6.102, 3.205, 16.847], [9.174, 7.348, 19.09], [6.57, 8.486, 18.677], [9.179, 8.394, 23.524], [9.385, 9.284, 19.904], [3.925, 9.683, 23.899], [7.429, 7.241, 23.952], [5.687, 1.728, 19.181], [4.652, 10.332, 17.9], [6.114, 8.356, 15.47], [7.169, 5.942, 20.277], [7.43, 5.81, 22.425], [9.986, 4.107, 15.987], [2.08, 0.089, 18.239], [9.84, 5.238, 17.734], [5.738, 10.152, 19.664], [0.493, 5.457, 20.189], [2.423, 9.465, 19.894], [3.927, 7.243, 23.951], [3.93, 4.438, 23.897], [0.592, 6.844, 18.239], [2.385, 4.485, 19.735], [0.426, 9.684, 23.896], [3.928, 5.812, 22.425], [2.25, 2.582, 15.15], [8.31, 10.132, 14.753], [7.434, 1.997, 23.966], [3.93, 0.565, 22.437], [0.432, 4.44, 23.893], [5.473, 6.881, 19.535], [5.684, 9.652, 21.947], [2.181, 6.931, 22.127], [5.684, 3.147, 23.532], [2.183, 1.679, 22.143], [0.264, 5.865, 14.968], [5.68, 6.925, 22.135], [9.482, 9.997, 18.008], [2.177, 9.655, 21.941], [9.182, 4.404, 21.942], [2.183, 3.151, 23.527], [5.683, 1.676, 22.15], [3.614, 1.666, 18.542], [0.925, 8.209, 19.664], [9.181, 1.68, 22.146], [7.432, 0.562, 22.438], [0.352, 0.187, 20.274], [7.643, 10.452, 20.265], [9.214, 2.309, 16.85], [2.179, 8.395, 23.521], [3.44, 1.717, 16.53], [6.123, 3.618, 18.73], [0.429, 5.814, 22.42], [7.434, 4.438, 23.9], [9.174, 9.654, 21.945], [8.987, 5.244, 19.66], [1.011, 10.304, 14.068], [0.43, 7.244, 23.947], [4.023, 3.619, 18.879], [2.936, 4.452, 14.927], [0.412, 3.392, 14.248], [5.942, 3.488, 14.082], [6.891, 6.049, 14.264], [0.272, 1.366, 17.848], [2.245, 1.294, 13.661], [0.004, 5.599, 11.873], [3.783, 5.84, 16.454], [5.216, 0.483, 14.882], [4.349, 6.903, 14.402], [1.559, 5.127, 13.233], [0.853, 0.585, 15.842], [10.009, 0.473, 12.804], [3.585, 7.952, 16.89], [8.866, 7.496, 15.839], [1.098, 3.146, 16.771], [3.691, 8.177, 12.633], [6.759, 1.894, 15.393], [8.261, 4.007, 14.96], [7.834, 9.079, 16.698], [3.803, 0.513, 20.337], [9.777, 2.841, 12.356], [3.969, 9.707, 16.013]]}, "structure_after_r2SCAN": {"cell_angstrom": [10.5, 10.5, 29.0], "elements": "O O Si O Si O O O O O Si Si O O O O O O O Si O O Si O O O O O Si O O O O Si O Si O Si O O Si O O O Si O O O Si O Si Si Si Si Si O O O O O O O O O Si Si Si Si O Si O Si O O O Hf O O O O O O O Hf Hf O O O O O Hf Hf O O O O O O Hf Hf O O Hf O Hf O O Hf Hf O Hf Hf O O Hf O Hf O O Hf O O O O O O Hf O Hf O O Hf O O O Hf O Hf Hf O O Hf Hf O O O O O O Pa O O Lu O O Lu O O O O O Lu Pa O Pa O Lu Pa", "tags": "111011001000011111000100110010101011101010011011010000000011000001111111212212121112222111212211112111111221122112221222212122221122111211222112111111111111111111111111", "positions_angstrom": [[7.93, 4.508, 12.28], [10.215, 4.72, 9.316], [10.618, 7.615, 14.972], [2.556, 7.418, 8.504], [1.352, 0.761, 9.09], [2.981, 9.44, 14.082], [2.048, 0.667, 7.676], [3.734, 3.728, 5.743], [0.905, 8.112, 16.318], [0.396, 8.59, 7.459], [4.088, 7.032, 8.153], [5.14, 9.681, 6.624], [4.251, 5.845, 7.066], [0.518, 8.52, 13.715], [1.42, 9.679, 9.623], [7.341, 0.491, 16.949], [0.296, 7.294, 9.792], [1.592, 3.545, 11.742], [7.866, 5.01, 7.354], [4.957, 4.532, 6.427], [5.914, 10.472, 7.826], [8.175, 0.046, 9.129], [1.022, 4.642, 8.317], [4.654, 8.32, 7.363], [8.88, 2.267, 10.6], [6.523, 8.857, 10.038], [7.579, 8.41, 7.655], [7.849, 2.363, 8.093], [7.289, 5.224, 10.936], [9.134, 9.117, 5.582], [5.692, 5.964, 17.72], [1.551, 3.405, 7.405], [7.004, 4.232, 9.728], [1.189, 8.236, 8.807], [6.159, 8.166, 12.65], [9.991, 6.001, 10.36], [3.263, 6.318, 11.773], [7.139, 3.821, 8.173], [4.052, 3.937, 10.8], [9.204, 5.132, 5.211], [2.532, 3.391, 10.459], [6.347, 9.361, 5.549], [3.873, 10.435, 5.951], [2.226, 4.638, 9.393], [6.308, 9.427, 11.552], [7.524, 7.031, 5.468], [5.863, 5.691, 11.552], [2.243, 1.868, 9.923], [2.306, 0.413, 6.093], [7.613, 10.233, 12.067], [7.704, 5.474, 5.805], [7.001, 9.549, 8.649], [0.225, 5.644, 5.598], [2.143, 3.384, 5.863], [7.676, 8.526, 6.029], [5.615, 3.677, 7.644], [6.231, 4.824, 5.399], [2.024, 1.841, 5.36], [4.68, 6.443, 9.526], [10.368, 1.3, 8.78], [0.423, 7.21, 5.142], [0.58, 5.734, 7.192], [1.295, 9.807, 5.427], [1.266, 4.502, 5.034], [0.193, 8.676, 5.867], [4.388, 5.542, 10.866], [7.266, 4.664, 13.794], [8.798, 1.538, 9.191], [8.38, 6.314, 10.441], [8.635, 0.442, 13.103], [8.232, 1.994, 13.369], [6.073, 7.493, 14.135], [9.459, 7.168, 21.857], [4.175, 6.004, 20.074], [7.709, 9.92, 23.63], [5.962, 8.631, 23.25], [2.048, 2.801, 19.035], [2.463, 4.648, 21.667], [4.479, 8.738, 19.646], [4.213, 2.238, 23.689], [8.342, 3.824, 18.985], [4.796, 9.93, 11.627], [2.436, 5.887, 17.791], [9.465, 3.389, 23.255], [0.711, 0.804, 22.156], [5.967, 4.639, 21.67], [0.715, 2.238, 23.684], [6.503, 3.443, 16.756], [9.411, 7.614, 18.81], [6.844, 8.715, 18.474], [9.46, 8.632, 23.249], [9.668, 9.52, 19.651], [4.206, 9.922, 23.624], [7.71, 7.48, 23.677], [5.919, 2.028, 19.006], [4.906, 10.598, 17.697], [6.313, 8.547, 15.346], [7.418, 6.145, 19.992], [7.711, 6.048, 22.15], [10.173, 4.278, 15.816], [2.357, 0.329, 17.968], [10.057, 5.485, 17.501], [6.034, 10.422, 19.398], [0.763, 5.71, 19.922], [2.716, 9.695, 19.619], [4.208, 7.482, 23.676], [4.211, 4.677, 23.622], [0.823, 7.092, 17.985], [2.642, 4.726, 19.466], [0.706, 9.923, 23.621], [4.209, 6.051, 22.15], [2.444, 2.778, 14.96], [8.536, 10.338, 14.624], [7.715, 2.236, 23.691], [4.212, 0.804, 22.162], [0.713, 4.678, 23.618], [5.733, 7.14, 19.291], [5.965, 9.89, 21.672], [2.462, 7.17, 21.852], [5.965, 3.386, 23.257], [2.464, 1.918, 21.868], [0.466, 6.04, 14.773], [5.961, 7.164, 21.86], [9.765, 10.232, 17.765], [2.458, 9.894, 21.666], [9.463, 4.643, 21.667], [2.464, 3.39, 23.253], [5.964, 1.915, 21.875], [3.88, 1.939, 18.315], [1.187, 8.462, 19.398], [9.462, 1.918, 21.871], [7.712, 0.801, 22.163], [0.616, 0.451, 19.983], [7.929, 10.718, 20.006], [9.394, 2.49, 16.602], [2.46, 8.634, 23.246], [3.678, 1.922, 16.301], [6.384, 3.92, 18.61], [0.71, 6.053, 22.145], [7.716, 4.676, 23.625], [9.455, 9.893, 21.67], [9.251, 5.461, 19.418], [1.218, 10.523, 13.868], [0.711, 7.482, 23.672], [4.262, 3.907, 18.529], [3.093, 4.652, 14.738], [0.59, 3.539, 14.116], [6.109, 3.606, 14.086], [6.995, 6.2, 14.179], [0.523, 1.552, 17.658], [2.469, 1.477, 13.477], [-0.064, 5.515, 11.823], [3.999, 6.083, 16.269], [5.61, 0.698, 14.836], [4.505, 7.117, 14.265], [1.696, 5.277, 13.078], [1.072, 0.804, 15.642], [10.19, 0.622, 12.632], [3.794, 8.203, 16.729], [9.044, 7.704, 15.438], [1.3, 3.322, 16.622], [3.803, 8.328, 12.53], [7.133, 2.085, 15.348], [8.458, 4.217, 14.791], [8.096, 9.207, 16.521], [4.066, 0.753, 20.078], [9.859, 3.133, 12.207], [4.185, 9.991, 15.859]]}, "run_times": ["melt and quench of 2 cells with the learned potential PET-MAD, 64 runs (168 atoms): 2,762 to 5,632 s each on 4 vCPUs (AMD EPYC, Intel Xeon).", "r²SCAN relaxation, 128 runs (168 atoms): 359 to 2,607 s each on 16 vCPUs (AMD EPYC, Intel Xeon).", "HSE06 single point, 4 runs (168 atoms): 468 to 1,078 s each on 16 vCPUs (AMD EPYC, Intel Xeon)."]}